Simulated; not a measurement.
{"formula": "Y2PdAu", "space_group": "P4/mmm", "property": "orbital make-up of the electronic states", "method": {"name": "r²SCAN, with Löwdin's projections of the states", "program": "our DFT code", "known_error": "In our tests on 61 crystals, our DFT code and VASP agreed within 0.05 eV on a centre and 1 point on a share nine times in ten, but another choice of orbitals often changes a share by 10 to 60% of itself, and typically moves a centre by 0.1 eV, or by 0.3 for an early metal's d and 0.7 for a metal's p."}, "notes": ["Our DFT code projects the states on free atoms' orbitals, made orthogonal by Löwdin's method, and our own script averages over energy, so counts and shares are approximate.", "A shell's centre is the mean energy of the middle 80% of its filled states, over all its element's atoms, and its marks are the means around their 10% and 90% points. Its count includes its share of the bonds, so a formally empty shell has one too.", "Energies are from the Fermi level, and states are counted down to −12 eV, or −17 for Y 4d. A shell may have gaps between its marks, so its centre is a mean and needn't be a level. Weight in a distant band can pull a mark far out, and the centre too.", "Densities of states are of both spins, and are converged to about 5%, except beside narrow peaks and in dips. Those at the Fermi level are averaged over about 0.1 eV, so beside a steep edge they take in its tail.", "The rest of the states lies in shells that aren't named, such as most elements' outer s, or in no orbital, as between the atoms. Most metals' empty p shells aren't projected on, so their neighbours' counts and shares take in part of that weight.", "The d shell of Y is wide enough to take in part of the neighbours' states, so its weight in the filled states and at the Fermi level can be too high.", "These states are calculated without spin–orbit coupling, which would split Au 5d."], "caution": "The crystal's structure or ground state is in some doubt; see the notes after the results.", "values": {"filled_shells": {"Y 4d": {"electrons_per_atom": 2.0, "centre_eV": -2.46, "lower_mark_eV": -5.4, "upper_mark_eV": -0.3}, "Pd 4d": {"electrons_per_atom": 9.3, "centre_eV": -3.29, "lower_mark_eV": -3.9, "upper_mark_eV": -2.4}, "Au 5d": {"electrons_per_atom": 9.6, "centre_eV": -5.2, "lower_mark_eV": -5.7, "upper_mark_eV": -4.2}}, "states_at_the_fermi_level_per_eV_per_atom": 0.67, "mean_states_per_eV_per_atom_in_ranges_from_the_fermi_level": {"−1.5 to 0 eV": 0.5, "−0.3 to 0 eV": 0.64, "0 to 0.3 eV": 0.64, "0 to 1.5 eV": 0.85}, "shares_at_the_fermi_level_percent": {"Y 4d": 57, "Pd 4d": 8, "Au 5d": 4, "the rest": 31}, "states_at_the_fermi_level_per_eV_per_atom_of_its_element": {"Y 4d": 0.77, "Pd 4d": 0.21, "Au 5d": 0.1}}, "structure": {"cell": {"a": 3.545, "c": 7.083}, "sites": [["Y", "2g", 0, 0, 0.2444], ["Pd", "1c", 0.5, 0.5, 0], ["Au", "1d", 0.5, 0.5, 0.5]], "relaxed_in": "r²SCAN", "starting_structure": "a calculated one from the Alexandria database"}, "ground_state": {"method": "r²SCAN", "program": "our DFT code", "energy_above_hull_meV_per_atom": 47, "magnetic_order": "none"}, "notes_on_the_results": {"notes": ["Within 1.5 eV of the Fermi level the density of states, per eV and atom and averaged over about 0.1 eV, is highest (1.58) at +1.10 eV. It stays above half of that from +0.63 to +1.28 eV. Within 1.5 eV of the Fermi level it is lowest (0.25) at +1.45 eV.", "The remaining notes are on the crystal's structure and ground state.", "The crystal lies 47 meV per atom above another structure of this formula, one from Alexandria in space group P2_1/m."]}, "run_times": {"this_property": ["Our DFT code, r²SCAN single point with density of states (4 atoms, 500 k-points, 3,610-point k-mesh for the density of states): 32 s on 4 vCPUs (Intel Xeon)."]}}